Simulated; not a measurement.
{"formula": "RbBiIn2Br6", "space_group": "R3", "property": "Bader charges", "method": {"name": "r²SCAN+rVV10, with Bader's analysis of the density", "program": "our DFT code", "known_error": "In our tests on over 100 crystals, our DFT code's and VASP's mean charges of an element differed by 0.01 e in the median, and by about 0.3 e at most, in perchlorates, where our DFT code's match a calculation with all the electrons."}, "notes": ["A Bader charge is not an oxidation state: in a salt it's usually smaller, and in an alloy it also counts how the atoms share the space.", "Our own script averages the atoms' charges, and gives any maximum of the density on a bond between two like atoms of a non-metal or metalloid to those atoms.", "The values leave out spin–orbit coupling.", "The remaining notes are on the crystal's structure and ground state.", "Without spin–orbit coupling, the gap in r²SCAN+rVV10 of a compound of Pb, Bi or Po can be far wider than the real one, as it is in PbTe and Bi₂Te₃.", "With spin–orbit coupling a gap in r²SCAN+rVV10 is usually too narrow, so it needn't be nearer the real one than the gap without."], "caution": "The crystal's structure or ground state is in some doubt; see the notes after the results.", "structure": {"cell": {"a": 8.407, "c": 18.108}, "sites": [["Rb", "3a", 0, 0, 0], ["Bi", "3a", 0, 0, 0.4661], ["In", "3a", 0, 0, 0.2373], ["In", "3a", 0, 0, 0.7612], ["Br", "9b", 0.0106, 0.747, 0.363], ["Br", "9b", 0.008, 0.4012, 0.21]], "relaxed_in": "r²SCAN+rVV10", "starting_structure": "a calculated one from the Alexandria database"}, "values": {"mean_charges_e": {"Rb": 0.85, "Bi": 1.54, "In": 0.73, "Br": -0.64}, "mean_basin_volumes_Å3": {"Rb": 28.8, "Bi": 22.6, "In": 35.2, "Br": 40.6}}, "ground_state": {"method": "r²SCAN+rVV10", "program": "our DFT code", "energy_above_hull_meV_per_atom": 118, "magnetic_order": "none"}, "notes_on_the_results": {"notes": ["The remaining notes are on the crystal's structure and ground state.", "The crystal's relaxation moved far from the starting structure."]}, "run_times": {"this_property": ["Our DFT code, r²SCAN+rVV10 single point with Bader charges (10 atoms, 98 k-points): 40 s on 4 vCPUs (Intel Xeon)."]}}